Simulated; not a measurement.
{"formula": "K6MgS4", "space_group": "P6_3mc", "property": "electric field gradients and quadrupole couplings", "method": {"name": "r²SCAN+rVV10", "program": "dft", "known_error": "In our tests on 74 crystals, 83 quadrupole couplings of various elements lay typically 10% from the measured ones, and within 25% four times in five, though small ones can be far off."}, "notes": ["The gradients are for atoms at rest. Vzz is the tensor's principal value of largest size. A coupling is the size of eQVzz/h, for the isotope's tabulated quadrupole moment Q (Stone, IAEA, INDC(NDS)-0833, 2021). A site's number counts its element's sites in the structure's order.", "The remaining notes are on the crystal's structure and ground state.", "The gap in r²SCAN+rVV10 is typically 20 to 30% too narrow, by our tests."], "structure": {"cell": {"a": 9.866, "c": 7.593}, "sites": [["K", "6c", 0.1466, 0.8534, 0], ["K", "6c", 0.4712, 0.5288, 0.3186], ["Mg", "2b", "1/3", "2/3", 0.7036], ["S", "2b", "1/3", "2/3", 0.0302], ["S", "6c", 0.1951, 0.8049, 0.6029]], "relaxed_in": "r²SCAN+rVV10", "starting_structure": "a calculated one from the Alexandria database"}, "values": {"sites": {"K1": {"Vzz_1e21_V_per_m2": 2.11, "asymmetry": 0.71, "isotope": "39K", "quadrupole_coupling_size_MHz": 3.07, "highest_NQR_line_MHz": 1.66}, "K2": {"Vzz_1e21_V_per_m2": -1.65, "asymmetry": 0.04, "isotope": "39K", "quadrupole_coupling_size_MHz": 2.41, "highest_NQR_line_MHz": 1.2}, "Mg": {"Vzz_1e21_V_per_m2": 0.071, "asymmetry": 0.0, "Vzz_axis": "along c (towards a neighbouring S)", "isotope": "25Mg", "quadrupole_coupling_size_MHz": 0.342, "highest_NQR_line_MHz": 0.103}, "S1": {"Vzz_1e21_V_per_m2": 1.18, "asymmetry": 0.0, "isotope": "33S", "quadrupole_coupling_size_MHz": 1.98, "highest_NQR_line_MHz": 0.991}, "S2": {"Vzz_1e21_V_per_m2": 2.26, "asymmetry": 0.18, "isotope": "33S", "quadrupole_coupling_size_MHz": 3.79, "highest_NQR_line_MHz": 1.91}}}, "ground_state": {"method": "r²SCAN+rVV10", "program": "dft", "energy_above_hull_meV_per_atom": 0, "magnetic_order": "none"}, "run_times": {"this_property": ["r²SCAN+rVV10 single point with electric field gradients (22 atoms, 80 k-points): 11 s on 16 vCPUs (AMD EPYC)."]}}